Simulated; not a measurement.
{"formula": "YNiO3", "space_group": "Pnma", "property": "phonon-limited electrical resistivity", "method": {"name": "An attempt at harmonic phonons and their coupling to each spin's electrons by linear response in PBEsol, without spin–orbit coupling, and then at the Boltzmann equation with the spins held as they came out, whose result our own script scales to the converged plasma energies", "program": "dft"}, "notes": ["Magnons and disorder of the spins are left out. They add to the resistivity and mix the two spins' currents, the more so the nearer the ordering temperature is, which isn't calculated here.", "These numbers are for spins that are held in order, which can itself make directions differ. If the real crystal orders only below 300 K, or not at all, then at 300 K its current isn't polarised, and any disordered moments may scatter more than the phonons do.", "It's in PBEsol since we don't run r²SCAN's linear response on magnets.", "The remaining notes are on the crystal's structure and ground state.", "Without a U, r²SCAN can turn an insulating oxide or halide with moments into a metal.", "r²SCAN can give a metal moments that are too large, or that the real one lacks, and can choose the wrong order."], "caution": "Some of these results are doubtful; see the notes after them.", "values": {"resistivity_300K_microohm_cm": null}, "structure": {"cell": {"a": 5.494, "b": 7.392, "c": 5.169}, "sites": [["Y", "4c", 0.0726, 0.25, 0.4812], ["Ni", "4a", 0, 0, 0], ["O", "4c", 0.4727, 0.25, 0.5978], ["O", "8d", 0.1976, 0.5494, 0.6961]], "relaxed_in": "r²SCAN", "starting_structure": "a calculated one from the Materials Project"}, "ground_state": {"method": "r²SCAN", "program": "dft", "energy_above_hull_meV_per_atom": 0, "magnetic_order": "ferromagnetic"}, "notes_on_the_results": {"notes": ["No value is given. PBEsol loses or turns 42% of its moments, so the response would be of another state than the ground state's. Either state may be the real one.", "The run's numbers follow all the same. They may be far off.", "The DFT code relaxed the crystal again in PBEsol, starting from the ground state's magnetic order, where its volume is 1.9% smaller. The moments within its atoms' spheres are 28% below the ground state's, and its net moment is 0.73 μB per formula unit, against the ground state's 1.00. Linear response gave its harmonic phonons and their coupling to each spin's electrons, on a mesh that stands for a supercell 13 Å wide.", "With the spins held as they came out, the Boltzmann equation gives a perfect crystal 71.3 μΩ cm from phonons at 300 K, as the inverse of its mean conductivity. It is 64.1 along a, 80.4 along b and 71.4 along c. The mean free path, weighted by the current, is 3.80 nm.", "Carriers, in PBEsol: those of the majority spin have a plasma energy of 2.60 eV and 0.12 states per eV per atom, with λ = 0.51 and λ_tr = 0.67. Those of the minority have a plasma energy of 1.03 eV and 0.28 states per eV per atom, with λ = 0.42 and λ_tr = 0.52. λ_tr counts each collision by how much it turns the current.", "By Ziman's formula, each spin's conductivity goes as its plasma energy squared over λ_tr. If only phonons scatter, and no collision flips a spin, the current's spin polarisation is then +68% in the mean over directions, and runs from +58% to +90% with the direction.", "By Drude's formula, the resistivity is scaled from the plasma energies on the Fermi surface's mesh to the converged ones. On half as many points along each axis of that mesh, it differs by up to 2%. For a spin that carries much of the current, the density of states on the mesh for the Fermi surface is 4% above the converged one, so λ is probably about as much too high. The phonons' own mesh wasn't refined. At q = (0, 0.5, 0), q = (0, 0.5, 0.5), q = (0.5, 0.5, 0) and q = (0.5, 0.5, 0.5) in the reciprocal axes of the cell that is given, where a distortion would double the primitive cell, the phonons are merely interpolated, so an instability there could be missed.", "The remaining notes are on the crystal's structure and ground state.", "Learned potentials relaxed some other structures of this formula and put them higher, and DFT didn't calculate them, so one may still be lower."], "on_the_method": {"known_error": "It leaves out magnons and disorder of the spins, and in our tests it gave 0.24 to 0.79 times the measured resistivities of seven magnets that are ordered at 300 K, and Fe's current a polarisation of 21%, against 77% measured in a film (arXiv:2412.20531). Those runs had passed the checks that this one failed."}}, "run_times": {"this_property": ["PBEsol single point, 2 runs (20 atoms, spin-polarised): 14 s (54 k-points) and 3.2 min (420 k-points) on 4 vCPUs (AMD EPYC).", "PBEsol relaxation (20 atoms, 200 k-points, spin-polarised, 6 steps): 21 s on 16 vCPUs (AMD EPYC).", "PBEsol DFPT electron–phonon coupling with its ground state and Boltzmann resistivity (20 atoms, 216 k-points, 8-point q-mesh, 4,096-point fine k- and q-mesh, spin-polarised): 70 min on 60 vCPUs (Intel Xeon).", "Together these used 70 vCPU-hours."]}}